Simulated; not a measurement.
{"material": "amorphous Al₅₉Si₂₆Zr₁₅ oxide", "nominal_atomic_percent": {"Al": 21.81, "O": 63.03, "Si": 9.61, "Zr": 5.55}, "how_its_cells_were_made": "The learned potential PET-MAD-S 1.6 cooled 6 melts of about 100 atoms (starting temperature 3600 to 4000 K) at 79 to 87 K/ps, with its pressure corrected to DFT's, to 45% of their starting temperature, and then to 300 K in a few ps. VASP, in r²SCAN+rVV10 without spin, then relaxed each glass's atoms and volume at 0 K. Springs kept the hot anions from pairing. So fast a quench leaves more disorder than a real glass has, and the composition may really crystallise or unmix.", "cell": "Number 1 of 6. One cell's values scatter about the glass's.", "atoms_in_the_cell": {"Al": 22, "O": 63, "Si": 10, "Zr": 5}, "structure": {"method": "A learned potential's quench, last relaxed in r²SCAN+rVV10 by our DFT code.", "cubic_cell_side_angstrom": 10.543, "positions_angstrom": {"Al": [[6.24, 6.97, 7.6], [1.36, 3.7, 2.13], [0.39, 7.72, 4.99], [9.47, 0.56, 9.07], [6.52, 6.87, 1.31], [3.55, 3.21, 0.68], [7.12, 1.68, 7.72], [5.77, 1.3, 3.87], [3.32, 7.66, 0.61], [1.29, 6.75, 2.52], [1.02, 1.15, 3.86], [7.72, 2.93, 9.9], [8.47, 6.52, 6.08], [5.79, 8.97, 9.93], [8.95, 6.09, 9.4], [1.71, 9.33, 2.12], [10.13, 1.14, 1.16], [4.11, 5.67, 3.07], [3.63, 3.04, 3.77], [0.96, 7.38, 9.65], [4.37, 0.69, 6.29], [3.74, 5.08, 6.26]], "O": [[3.79, 1.58, 1.24], [5.96, 0.86, 6.83], [9.81, 10.18, 0.07], [9.15, 7.19, 4.31], [8.09, 6.58, 7.93], [2.38, 0.8, 9.82], [9.69, 7.67, 9.92], [2.05, 5.12, 6.64], [5.77, 10.2, 3.48], [10.27, 9.08, 5.9], [4.5, 3.81, 9.98], [9.27, 8.37, 1.82], [8.35, 9.64, 4.0], [7.85, 1.27, 9.31], [8.6, 0.85, 2.02], [9.03, 9.66, 8.14], [4.68, 7.07, 3.95], [0.42, 5.29, 1.98], [3.06, 9.48, 0.85], [6.58, 3.21, 8.59], [7.44, 1.64, 4.31], [8.6, 2.21, 6.96], [1.06, 8.44, 8.17], [1.32, 7.82, 0.89], [5.36, 8.4, 8.31], [0.89, 0.39, 2.2], [0.79, 8.29, 3.31], [1.9, 0.23, 5.03], [1.88, 2.65, 3.52], [1.28, 6.08, 4.28], [4.37, 6.67, 6.77], [3.3, 4.07, 2.24], [6.9, 7.52, 5.97], [0.06, 3.89, 5.3], [3.02, 6.57, 2.0], [0.51, 0.38, 7.92], [7.95, 4.87, 5.79], [5.14, 7.69, 0.54], [10.34, 6.4, 6.26], [3.07, 9.3, 3.29], [10.28, 2.9, 1.8], [7.19, 3.34, 0.96], [1.83, 3.53, 0.35], [9.02, 4.18, 9.85], [7.04, 7.68, 2.83], [10.25, 1.92, 9.99], [2.85, 7.32, 9.43], [3.94, 4.6, 4.56], [0.32, 5.7, 9.28], [4.49, 3.9, 7.28], [9.88, 1.35, 4.3], [7.98, 6.07, 0.6], [5.0, 10.5, 10.05], [7.9, 4.23, 3.13], [5.71, 5.33, 2.09], [5.82, 5.71, 8.77], [4.22, 9.5, 5.68], [7.4, 8.76, 0.03], [2.15, 8.18, 5.73], [5.48, 2.85, 2.98], [4.3, 1.71, 4.82], [1.71, 2.63, 8.05], [3.13, 0.3, 7.47]], "Si": [[1.97, 1.05, 8.28], [6.5, 3.9, 2.32], [8.54, 8.22, 3.23], [5.27, 4.22, 8.64], [3.63, 0.33, 0.23], [8.57, 0.66, 3.6], [2.75, 9.42, 4.82], [8.98, 8.79, 0.29], [0.81, 5.26, 5.63], [10.45, 9.38, 7.42]], "Zr": [[5.78, 8.47, 4.47], [9.11, 4.56, 1.55], [3.32, 8.13, 7.56], [0.62, 3.66, 9.33], [8.73, 3.2, 5.29]]}}, "density": {"method": "The volume that VASP's r²SCAN+rVV10 gave after the learned potential's quench.", "known_error": "It was 4% from the measured density (root mean square) in 45 oxide glasses and dense films.", "g_per_cm3": 3.31}, "thermal_conductivity": {"method": "Calculated by the harmonic theory of Allen and Feldman, in r²SCAN+rVV10 without spin, by our plane-wave PAW DFT code. That relaxed the cell's atoms again at its volume, to 0.003 eV/Å, and found its force constants by perturbation theory, at 500 eV and Γ. They were interpolated to 4×4×4 wavevectors, with the long-ranged forces of the Born charges. A mode's diffusivity sums its couplings to the others by the heat flux, and we gave that sum's delta function a Gaussian's standard deviation of 1.5 meV, which is four spacings of the lower half of the modes. The modes have Bose–Einstein statistics, and the structure is frozen at every temperature. Anharmonicity, the long free paths of sound waves, any electrons' heat and a film's interfaces are left out.", "known_error": "It usually reads low, and it failed its check on films. For about 55 bulk oxide glasses at room temperature, it gave a median 0.8 of the measured value, and 0.65 to 1.1 for eight in ten. About a quarter of those were measured as diffusivities, which we multiplied by our own heat capacities. For 19 oxide and nitride films the median was 0.8 too, but that range was 0.5 to 1.6, and it predicted the changes between one laboratory's films no better than assuming none. In–Zn and In–Ga–Zn oxides read 0.45 to 0.75, and no oxide of Hf or Zr could be checked. Other temperatures are nearly unchecked, and the cold values can be much lower still, as Si₃N₄'s was at 100 K.", "at_300_k_w_per_m_k": 1.1, "along_x_y_and_z_at_300_k_w_per_m_k": [1.21, 1.09, 1.01], "by_temperature_w_per_m_k": {"100 K": 0.461, "150 K": 0.695, "200 K": 0.872, "250 K": 1.0, "300 K": 1.1, "400 K": 1.23, "500 K": 1.3, "600 K": 1.35}}, "dielectric_response": {"method": "Perturbation theory in r²SCAN+rVV10 by our DFT code, on a shifted 2×2×2 mesh, with the ions' part from the harmonic modes at Γ. One soft mode can dominate that part in a cell.", "known_error": "These weren't themselves checked against measurements. In 356 oxide cells both constants were a median 2% above those of a method in VASP, whose static constant erred by about 25% against measured oxides. That one was 1.6 to 1.8 times too high for five of nine films with much La or Zr, and only 0.4 to 0.6 of the four highest measured constants, those of Nb₂O₅, SrTa₂O₆, LaLuO₃ and a bismuth borate.", "electronic_dielectric_constant": 2.9, "static_dielectric_constant": 8.05, "mean_born_charges_e": {"Al": 2.88, "O": -1.86, "Si": 3.2, "Zr": 4.32}}, "run_times": ["r²SCAN+rVV10 relaxation, perturbation theory with a field and Allen–Feldman sums in our DFT code (100 atoms): 373 s on 16 vCPUs (AMD EPYC)."]}